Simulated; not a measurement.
{"formula": "Rb3HgMn2Br9", "space_group": "P-3m1", "property": "magnetic ground state among collinear orders", "method": {"name": "r²SCAN+U+rVV10 (U = 1.7 eV on Mn)", "program": "dft", "known_error": "On oxides and halides with a U in our tests, it told rightly whether a magnet has a net moment or is an antiferromagnet in 158 of 184, missed measured ordered moments by 0.3 μB on average, and gave an order to 10 of 11 that really have none. Its competing phases and elements may have used any of our builds. Put on one zero, their energies agreed within 0.13 meV per atom in nine of ten, but about one magnetic run in fifty ended in another state."}, "notes": ["The moments are spins alone, and a site's is that within a sphere whose radius is about 0.4 of its atom's shortest bond.", "The values with spin–orbit coupling rest on a further run, with no atom moved and the spins started along c. All the others leave it out.", "In our tests on five chlorides and bromides, the gap in r²SCAN with a U was up to 1.5 eV too narrow."], "caution": "Some of these results are doubtful; see the notes after them.", "values": {"magnetic_order": "antiferromagnetic", "kind_of_order_is_decided_in_this_method": true, "net_moment_μB_per_formula_unit": 0.0, "site_moments_μB": {"Mn": [4.5, -4.5]}, "with_spin_orbit": {"sizes_of_spin_moments_μB": {"Mn": 4.5}}, "without_it_on_the_same_k_points": {"sizes_of_spin_moments_μB": {"Mn": 4.5}}, "list_of_orders": [{"order": "the ground state's order (spins opposed in all of the Mn–Mn pairs at 5.33 Å and all at 7.72 Å)", "energy_meV_per_magnetic_atom": -31}, {"order": "spins opposed in 2/3 of the Mn–Mn pairs at 5.33 Å and 2/3 at 7.72 Å", "energy_meV_per_magnetic_atom": -30}, {"order": "spins opposed in 2/3 of the Mn–Mn pairs at 5.33 Å and 1/3 at 7.72 Å", "energy_meV_per_magnetic_atom": -25}, {"order": "spins opposed in 1/3 of the Mn–Mn pairs at 5.33 Å and 2/3 at 7.72 Å", "energy_meV_per_magnetic_atom": -23}, {"order": "parallel spins", "energy_meV_per_magnetic_atom": 0}]}, "structure": {"cell": {"a": 7.623, "c": 9.347}, "sites": [["Rb", "1a", 0, 0, 0], ["Rb", "2d", "1/3", "2/3", 0.3352], ["Hg", "1b", 0, 0, 0.5], ["Mn", "2d", "1/3", "2/3", 0.8394], ["Br", "3e", 0.5, 0, 0], ["Br", "6i", 0.1704, 0.8296, 0.6726]], "relaxed_in": "r²SCAN+U+rVV10 (U = 1.7 eV on Mn)", "starting_structure": "a calculated one from the Alexandria database"}, "ground_state": {"method": "r²SCAN+U+rVV10", "program": "dft", "energy_above_hull_meV_per_atom": 38}, "notes_on_the_results": {"notes": ["By their coarse meshes of k-points, the list's energies can be several meV off.", "Spins are opposed in all of the Mn–Mn pairs at 5.33 Å and in none at 7.62 Å. The spins form alternating (001) layers, 3.0 to 6.3 Å apart. The pairs that Br bridges at over 140° are Mn–Br–Mn at 5.33 Å (180°), all opposed.", "This is the lowest state found from eight collinear starts. The list's distances and energies, per Mn, are from rougher runs with fewer k-points, on the structure relaxed from parallel spins. With the full k-points, and relaxed only where that promised a gain, this state lies 31 meV per Mn below parallel spins. Relaxing this order promised next to no gain, so its structure is the one to which the parallel start relaxed. The list leaves out further states, from −21 up."]}}